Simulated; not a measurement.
{"formula": "Cu2HgSiS4", "space_group": "Pmn2_1", "property": "point defect", "of": {"defect": "Li on Hg's site"}, "method": {"name": "HSE06 supercell at one k-point, with the atoms held where r²SCAN left them after a search in PBEsol, and corrected for its size", "program": "VASP 6.6.1, with our DFT code for the band gap and the permittivities, and pydefect 0.10.1 for the correction", "known_error": "Only two deep acceptors' levels were checked, which were 0.06 and 0.13 eV deeper than measured."}, "notes": ["Charges from +1 to −1 were calculated, in a supercell of 64 atoms whose images lie 11.8 Å apart. There, at one mean-value k-point, away from Γ, VASP relaxed six defect structures with PBEsol, and then, with r²SCAN, the best at each charge that the defect held. A relaxation stops, often at its first step in the second functional, once it is predicted to gain under 4 meV more in the first or 8 meV in the second, and that gain is counted. One that runs out of steps may have up to 50 meV left. The size correction (after Kumagai and Oba) uses a static permittivity of 10.2 to 15.0 by axis.", "A shallow level's depth isn't the hybrid's own, since the model takes its mass and permittivity from the study in r²SCAN.", "The remaining notes are on the crystal's structure and ground state.", "r²SCAN puts Cu's and Ag's filled d levels too high, so such a compound's gap is typically 0.6 to 1.1 eV too narrow, and can close."], "caution": "Some of these results are doubtful; see the notes after them.", "structure": {"cell": {"a": 7.609, "b": 6.447, "c": 6.266}, "sites": [["Cu", "4b", 0.2489, 0.1734, 0], ["Hg", "2a", 0, 0.3478, 0.4948], ["Si", "2a", 0, 0.6813, 0.0055], ["S", "2a", 0, 0.3576, 0.0893], ["S", "2a", 0, 0.7116, 0.6647], ["S", "4b", 0.2228, 0.8407, 0.1362]], "relaxed_in": "r²SCAN", "starting_structure": "a calculated one from the Materials Project"}, "values": {"host_band_gap_eV": 1.64, "stable_charges": [0, -1], "transition_levels": [{"charges": "0/-1", "above_valence_band_eV": 0.07, "below_conduction_band_eV": 1.57, "kind": "shallow acceptor"}]}, "ground_state": {"method": "r²SCAN", "program": "our DFT code", "energy_above_hull_meV_per_atom": 0, "magnetic_order": "none"}, "notes_on_the_results": {"notes": ["VASP then ran HSE06 on two of the defect's structures and on the perfect cell, with the atoms held. Those are the states that were stable in r²SCAN or might become so, and the hybrid hasn't tested any other charge. The valence-band top is the perfect cell's highest level, moved by r²SCAN's step from its k-point to the true top, and the gap of 1.6 eV is HSE06's by our DFT code. These values leave out spin–orbit coupling, which hardly changes the ground state's gap.", "As the Fermi level rises through the gap, the defect's charge goes from 0 to −1. (0/−1) is shallow: no deeper state of its hole was found, and a hydrogen-like model with a calculated band mass of 0.73 free-electron masses binds it by roughly 0.065 eV. No positive state was found to be stable in the gap.", "Counting from the valence-band top, the study from r²SCAN's energies, in the same gap, has (0/−1) shallow, about 0.065 eV from the valence-band top by a hydrogen-like model.", "At a charge of −1, it has 4 S at 2.46 to 2.50 Å, where Hg had 4 S at 2.54 to 2.59 Å.", "In HSE06 some of the charge is in a band at a charge of 0, so that state is left out.", "These further numbers aren't settled. A state at a charge of 0 isn't counted, since some of the charge is in a band. If it is counted, then by HSE06's own states, at 0 and −1, (0/−1) lies 0.15 eV above the valence-band top. The energy of so spread a hole depends on the cell. At its one k-point, the perfect crystal's highest filled level lies 0.14 eV below the valence-band top, and the hole gains up to 0.11 eV by exchange with itself.", "Places off the site weren't searched at a charge of −1, and so small an ion may lie lower at one. Only the nearest neighbours are listed, so longer bonds may be left out."]}, "run_times": {"this_property": ["Our DFT code, r²SCAN single point (16 atoms, 36 k-points): 13 s on 4 vCPUs (AMD EPYC).", "Our DFT code, HSE06 single point with band energies (16 atoms, 54 k-points, bands at 2 k-points): 2.4 min on 16 vCPUs (AMD EPYC).", "Our DFT code, r²SCAN single point with band energies (16 atoms, 64 k-points, bands at 4 k-points): 13 s on 4 vCPUs (AMD EPYC).", "Our DFT code, r²SCAN DFPT Γ-point phonons, permittivity and Born charges with their ground state (16 atoms, 120 k-points, 504-point k-mesh for the density and further k-points of its own for the field's response): 3.1 min on 16 vCPUs (AMD EPYC).", "pydefect, finite-size charge corrections, 6 runs: 2 to 3 s each on 4 vCPUs, summing to 13 s.", "Its runs, timed or not, include those on the perfect crystal, and the semilocal search for the defect's structures."]}}